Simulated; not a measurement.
{"formula": "Mn3SnO6", "space_group": "Pc", "property": "Mössbauer parameters", "of": {"nucleus": "119Sn"}, "method": {"name": "r²SCAN", "program": "dft", "known_error": "In our tests its isomer shifts missed 27 measured ones by 0.12 mm/s on average, and its splittings were typically a quarter off, and too large for tin(II)."}, "notes": ["The parameters are for atoms at rest. Velocities are for the γ ray of 23.87 keV. They are calculated without the U, on the structure and in the magnetic order that r²SCAN+U gave. The splitting has the sign of eQVzz, for the excited level's tabulated quadrupole moment Q of −132 mb (Stone, IAEA, INDC(NDS)-0833, 2021).", "The hyperfine field rests on the calculated magnetic order, leaves out its orbital and dipolar parts, and isn't given as a value. At Sb in Pd₂MnSb it was 15% too large (Phys. Rev. C 13, OSTI 7362589).", "The isomer shift is against CaSnO₃ or SnO₂, from the density at the nucleus by a straight line that is fitted to the measured shifts of 27 sites. How well it ranks similar crystals hasn't been tested.", "Spin–orbit coupling is left out, which can move the gradients at and beside Sn. In our tests it moved some heavy elements' by next to nothing, and Bi's in Bi₂Se₃ by over half.", "The gradients are those of the magnetic state, whose order, uneven filling of the orbitals or slight distortion can give a site a gradient or an asymmetry that the structure's symmetry forbids.", "The remaining notes are on the crystal's structure and ground state.", "In our tests on oxides, the gap in r²SCAN with a U missed measured ones by 0.5 eV on average, and was about as often too wide as too narrow.", "r²SCAN+U can choose the wrong magnetic order, or give one to a crystal that really has none.", "With a U, an order of the d orbitals can distort a crystal far more than it really does."], "caution": "The crystal's structure or ground state is in some doubt; see the notes after the results.", "values": {"sites": {"Sn": {"isomer_shift_mm_per_s": 0.2, "quadrupole_splitting_mm_per_s": -0.46, "Vzz_1e21_V_per_m2": 5.48, "asymmetry": 0.35, "Vzz_axis": "at 65° to its shortest bond (to O)", "contact_hyperfine_field_T": null}}}, "structure": {"cell": {"a": 5.076, "b": 5.232, "c": 9.574, "beta": 120.86}, "sites": [["Mn", "2a", 0, 0.1839, 0], ["Mn", "2a", 0.209, 0.2457, 0.718], ["Mn", "2a", 0.4184, 0.3036, 0.4525], ["Sn", "2a", 0.7062, 0.2587, 0.2128], ["O", "2a", 0.0905, 0.0678, 0.2612], ["O", "2a", 0.3059, 0.4593, 0.1356], ["O", "2a", 0.3813, 0.0362, 0.607], ["O", "2a", 0.6389, 0.3395, 0.9802], ["O", "2a", 0.7831, 0.1407, 0.435], ["O", "2a", 0.9907, 0.4249, 0.8025]], "relaxed_in": "r²SCAN+U (U = 1.7 eV on Mn)", "starting_structure": "a calculated one from the Alexandria database"}, "ground_state": {"method": "r²SCAN+U", "program": "dft", "energy_above_hull_meV_per_atom": 87, "magnetic_order": "antiferromagnetic"}, "notes_on_the_results": {"notes": ["At Sn the calculation gives a contact hyperfine field of size 11.7 T.", "By Löwdin's projections, Sn's valence shell holds 0.85 s and 1.54 p electrons, of which the p orbital along the axis of Vzz holds 0.50 electrons, and the two across it 0.52 each on average. These counts move charge from anions to cations, so they compare only between sites with like neighbours, and to about 0.03 electron. In our tests an imbalance of under 0.2 electron followed the gradient poorly. In a few test crystals an s electron was worth about +3.6 mm/s of shift, and a p electron −0.4.", "The remaining notes are on the crystal's structure and ground state.", "The crystal's relaxation began in space group P2_1/c with 20 atoms in the primitive cell, and didn't keep that symmetry.", "Against the structure on which the magnetic orders were first compared, the lowest one's relaxation shifts atoms by up to 0.18 Å.", "The electrons with a U may settle in several states, and this is the lowest that a search found in this cell."]}, "run_times": {"this_property": ["r²SCAN single point, 3 runs (20 atoms, spin-polarised): from 30 s (48 k-points) to 1.7 min (200 k-points) on 16 vCPUs (AMD EPYC), summing to 3.8 min.", "r²SCAN single point with electric field gradients (20 atoms, 200 k-points, spin-polarised): 99 s on 16 vCPUs (AMD EPYC).", "Together these used 87 vCPU-minutes."]}}